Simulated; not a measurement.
{"formula": "Ag3BO3", "space_group": "R32", "property": "Bader charges", "method": {"name": "r²SCAN, with Bader's analysis of the density", "program": "our DFT code", "known_error": "In our tests on over 100 crystals, our DFT code's and VASP's mean charges of an element differed by 0.01 e in the median, and by about 0.3 e at most, in perchlorates, where our DFT code's match a calculation with all the electrons."}, "notes": ["A Bader charge is not an oxidation state: in a salt it's usually smaller, and in an alloy it also counts how the atoms share the space.", "Our own script averages the atoms' charges, and gives any maximum of the density on a bond between two like atoms of a non-metal or metalloid to those atoms.", "Electrons between the atoms, as in an electride, count as an atom's unless the density has a maximum there.", "The remaining notes are on the crystal's structure and ground state.", "A real form can lie above another if it is made at high pressure or temperature. DFT can also misrank two forms, as r²SCAN puts rutile above anatase, and hcp Co above bcc.", "r²SCAN puts Cu's and Ag's filled d levels too high, so such a compound's gap is typically 0.8 to 1.5 eV too narrow, and can close."], "structure": {"cell": {"a": 10.071, "c": 3.193}, "sites": [["Ag", "9d", 0.4883, 0, 0], ["B", "3a", 0, 0, 0], ["O", "9d", 0.8637, 0, 0]], "relaxed_in": "r²SCAN", "starting_structure": "a measured one from the Crystallography Open Database"}, "values": {"mean_charges_e": {"Ag": 0.59, "B": 2.4, "O": -1.39}, "mean_basin_volumes_Å3": {"Ag": 18.0, "B": 1.6, "O": 12.7}}, "ground_state": {"method": "r²SCAN", "program": "our DFT code", "energy_above_hull_meV_per_atom": 58, "magnetic_order": "none"}, "notes_on_the_results": {"notes": ["The remaining notes are on the crystal's structure and ground state.", "The crystal lies 58 meV per atom above another structure of this formula, a measured one (COD 1509894) in space group R-3c."]}, "run_times": {"this_property": ["Our DFT code, r²SCAN single point with Bader charges (7 atoms, 1,024 k-points): 14 s on 4 vCPUs (AMD EPYC)."]}}